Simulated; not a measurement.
{"formula": "YCoRh2Ga4", "space_group": "R-3m", "property": "relaxed structure and formation energy", "method": {"name": "r²SCAN", "program": "dft", "known_error": "On magnetic metals in our tests, it missed measured formation enthalpies by 0.08 eV per atom and volumes by 2% on average. Its competing phases and elements may have used any of our builds. Put on one zero, their energies agreed within 0.13 meV per atom in nine of ten, but about one magnetic run in fifty ended in another state."}, "notes": ["A learned potential took the relaxation's first steps, and DFT finished it. No distortion of lower symmetry was looked for, except any that an order of spins or orbitals brings, so the crystal may be unstable against one.", "The hull is built from a list of measured and predicted phases of these elements, in the same method. Most of those were relaxed by a learned potential and then loosely by DFT, which in a few left the potential's cell as it was.", "In our tests the cohesive energies of 22 transition metals missed by 0.4 eV per atom on average, and a compound carries its elements' errors in proportion.", "The states at the Fermi level are averaged over about 0.1 eV.", "A label such as Ga1 counts that element's sites, in the structure's order.", "The formation energy is relative to hcp Y (ferromagnetic in r²SCAN, unlike the real metal; the moments lower that metal by about 40 meV per Y atom), ferromagnetic fcc Co (lower in r²SCAN than its usual form), fcc Rh and α-Ga.", "Our list of phases has no other structure of this formula, so none was compared.", "r²SCAN puts the magnetic metals Cr, Fe and Co too low in energy beside many of their compounds, so one that has been made can seem unstable, most of all where that element is among its competing phases. In our tests, the formation energies of CoSb, Co₂P, Zr₂Co, HfCo₂, FeGe, FeSi and Cr₃Si lay about 0.1 to 0.2 eV per atom above measured ones, but those of Pt's alloys with Cr or Fe (CrPt₃, FePt, FePt₃ and Fe₃Pt) lay about as far below.", "A non-collinear magnetic order, of which none was calculated, may be lower.", "r²SCAN can give a metal moments that are too large, or that the real one lacks, and can choose the wrong order."], "structure": {"cell": {"a": 4.149, "c": 25.545}, "sites": [["Y", "3a", 0, 0, 0], ["Co", "3b", 0, 0, 0.5], ["Rh", "6c", 0, 0, 0.2346], ["Ga", "6c", 0, 0, 0.1341], ["Ga", "6c", 0, 0, 0.4024]], "relaxed_in": "r²SCAN", "before_relaxation": {"source": "a calculated one from the Alexandria database", "space_group": "R-3m", "cell": {"a": 4.184, "c": 25.577}, "sites": [["Y", "3a", 0, 0, 0], ["Co", "3b", 0, 0, 0.5], ["Rh", "6c", 0, 0, 0.2351], ["Ga", "6c", 0, 0, 0.1339], ["Ga", "6c", 0, 0, 0.4011]]}}, "values": {"formation_energy_eV_per_atom": -0.617, "energy_above_hull_meV_per_atom": 83, "cohesive_energy_eV_per_atom": 4.5, "band_gap_eV": 0.0, "states_at_fermi_level_per_eV_per_atom": 0.4, "unenhanced_sommerfeld_coefficient_mJ_per_K2_per_mol_of_atoms": 0.93, "density_g_per_cm3": 8.27, "volume_Å3_per_atom": 15.87, "magnetic_order": "antiferromagnetic", "kind_of_order_is_decided_in_this_method": true, "net_moment_μB_per_formula_unit": 0.0, "dimensions_of_bonding": 3, "is_polar": false, "nearest_neighbours_Å": {"Co–Ga": 2.49, "Rh–Ga": 2.51, "Y–Ga": 2.97}, "neighbours": {"Y": "6 Ga at 2.97 Å [octahedron]", "Co": "8 Ga (2 at 2.49 and 6 at 2.54 Å) and 6 Rh at 2.96 Å", "Rh": "7 Ga (3 at 2.51, 3 at 2.56 and 1 at 2.57 Å) and 3 Co at 2.96 Å", "Ga1": "3 Co at 2.54 Å, 4 Rh (3 at 2.56 and 1 at 2.57 Å) and 6 Ga at 2.92 Å", "Ga2": "1 Co at 2.49 Å, 3 Rh at 2.51 Å, 3 Ga at 2.92 Å and 3 Y at 2.97 Å"}, "shortest_distances_of_other_pairs_Å": {"Y–Rh": 3.48}, "lowest_mixture_of_other_formulas": [{"formula": "Y2Rh3Ga9", "space_group": "Cmcm", "share_of_atoms": 0.438, "formation_energy_eV_per_atom": -0.766, "structure_is_from": "the Materials Project"}, {"formula": "Y2Rh3Ga5", "space_group": "Ibam", "share_of_atoms": 0.312, "formation_energy_eV_per_atom": -0.876, "structure_is_from": "OQMD"}, {"formula": "RhGa", "space_group": "Pm-3m", "share_of_atoms": 0.125, "formation_energy_eV_per_atom": -0.727, "structure_is_from": "the Materials Project"}, {"formula": "Co", "share_of_atoms": 0.125}], "energy_above_that_mixture_meV_per_atom": 83}, "run_times": {"relaxation_and_ground_state": ["The learned potential PET-OMat, first guess at the structure, which DFT may not use (8 atoms): 6 s on 4 vCPUs (AMD EPYC).", "r²SCAN single point, 12 runs (8 atoms): from 6 s (338 k-points, light settings) to 31 s (722 k-points, spin-polarised) on 4 vCPUs (AMD EPYC), summing to 2.7 min.", "r²SCAN single point, 6 runs (spin-polarised): from 10 s (16 atoms, 169 k-points, light settings) to 37 s (32 atoms, 100 k-points, light settings) on 16 vCPUs, summing to 2.1 min.", "r²SCAN relaxation, 4 runs: from 9 s (8 atoms, 392 k-points, 6 steps) to 35 s (16 atoms, 144 k-points, spin-polarised, 5 steps) on 16 vCPUs (AMD EPYC), summing to 71 s.", "r²SCAN single point with band energies (16 atoms, 336 k-points, bands at 255 k-points, spin-polarised): 60 s on 16 vCPUs (AMD EPYC).", "Together these used 81 vCPU-minutes."]}}